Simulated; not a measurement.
{"formula": "Ca2Ir3InGa4", "space_group": "P-4m2", "property": "orbital make-up of the electronic states", "method": {"name": "r²SCAN, with Löwdin's projections of the states", "program": "our DFT code", "known_error": "In our tests on 61 crystals, our DFT code and VASP agreed within 0.05 eV on a centre and 1 point on a share nine times in ten, but another choice of orbitals often changes a share by 10 to 60% of itself, and typically moves a centre by 0.1 eV, or by 0.3 for an early metal's d and 0.7 for a metal's p."}, "notes": ["Our DFT code projects the states on free atoms' orbitals, made orthogonal by Löwdin's method, and our own script averages over energy, so counts and shares are approximate.", "A shell's centre is the mean energy of the middle 80% of its filled states, over all its element's atoms, and its marks are the means around their 10% and 90% points. Its count includes its share of the bonds, so a formally empty shell has one too.", "Energies are from the Fermi level, and states are counted down to −12 eV, or −17 for In 5s, In 5p, Ga 4s and Ga 4p. A shell may have gaps between its marks, so its centre is a mean and needn't be a level. Weight in a distant band can pull a mark far out, and the centre too.", "Densities of states are of both spins, and are converged to about 5%, except beside narrow peaks and in dips. Those at the Fermi level are averaged over about 0.1 eV, so beside a steep edge they take in its tail.", "The rest of the states lies in shells that aren't named, such as most elements' outer s, or in no orbital, as between the atoms. Most metals' empty p shells aren't projected on, so their neighbours' counts and shares take in part of that weight.", "The empty d shell of Ca is projected on for the shares, and not for the counts.", "The d shell of Ca is wide enough to take in part of the neighbours' states, so its weight at the Fermi level can be too high.", "These states are calculated without spin–orbit coupling, which would split In 5p and Ir 5d."], "structure": {"cell": {"a": 4.131, "c": 11.108}, "sites": [["Ca", "2g", 0, 0.5, 0.2653], ["Ir", "1a", 0, 0, 0], ["Ir", "2g", 0, 0.5, 0.6287], ["In", "1b", 0.5, 0.5, 0], ["Ga", "1c", 0.5, 0.5, 0.5], ["Ga", "1d", 0, 0, 0.5], ["Ga", "2g", 0, 0.5, 0.8498]], "relaxed_in": "r²SCAN", "starting_structure": "a calculated one from the Alexandria database"}, "values": {"filled_shells": {"Ir 5d": {"electrons_per_atom": 8.2, "centre_eV": -2.51, "lower_mark_eV": -4.4, "upper_mark_eV": -1.1}, "In 5s": {"electrons_per_atom": 1.0, "centre_eV": -6.84, "lower_mark_eV": -9.7, "upper_mark_eV": -2.2}, "In 5p": {"electrons_per_atom": 2.3, "centre_eV": -4.0, "lower_mark_eV": -7.9, "upper_mark_eV": -0.6}, "Ga 4s": {"electrons_per_atom": 1.2, "centre_eV": -6.92, "lower_mark_eV": -9.4, "upper_mark_eV": -2.6}, "Ga 4p": {"electrons_per_atom": 2.3, "centre_eV": -3.44, "lower_mark_eV": -7.2, "upper_mark_eV": -0.7}}, "states_at_the_fermi_level_per_eV_per_atom": 0.4, "mean_states_per_eV_per_atom_in_ranges_from_the_fermi_level": {"−1.5 to 0 eV": 0.47, "−0.3 to 0 eV": 0.41, "0 to 0.3 eV": 0.44, "0 to 1.5 eV": 0.45}, "shares_at_the_fermi_level_percent": {"Ir 5d": 36, "Ga 4p": 32, "Ca 3d": 12, "In 5p": 6, "Ga 4s": 5, "In 5s": 1, "the rest": 8}, "states_at_the_fermi_level_per_eV_per_atom_of_its_element": {"Ca 3d": 0.25, "Ir 5d": 0.48, "In 5s": 0.044, "In 5p": 0.25, "Ga 4s": 0.047, "Ga 4p": 0.32}}, "ground_state": {"method": "r²SCAN", "program": "our DFT code", "energy_above_hull_meV_per_atom": 74, "magnetic_order": "none"}, "notes_on_the_results": {"notes": ["Within 1.5 eV of the Fermi level the density of states, per eV and atom and averaged over about 0.1 eV, is highest (0.67) at the lower end of that range. Within 1.5 eV of the Fermi level it is lowest (0.39) at −0.05 eV."]}, "run_times": {"this_property": ["Our DFT code, r²SCAN single point with density of states, 2 runs (10 atoms, 324 k-points, 1,536-point k-mesh for the density of states): 34 s each on 16 vCPUs (AMD EPYC).", "Of these, the runs added for the analysis of the shells (methods run: r²SCAN) used 9.1 vCPU-minutes.", "Of these, the runs added for the analysis of the Fermi level (methods run: r²SCAN) used 9.1 vCPU-minutes.", "A calculation may also rest on runs that weren't added for it."]}}